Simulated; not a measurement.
{"formula": "Al6Am4O12Se", "space_group": "I-43m", "property": "altermagnetism and spin splitting", "method": {"name": "r²SCAN", "program": "dft", "known_error": "Its classing of a given order agreed with a second analysis for all 137 antiferromagnets in our tests, so it is as sure as the calculated order and structure."}, "notes": ["The values leave out spin–orbit coupling.", "The remaining notes are on the crystal's structure and ground state.", "Nearly all the compounds of Am from which the hull is built are copies of like elements' compounds, so a missing competing phase is likelier than usual.", "A partly filled 5f shell has several states in r²SCAN, and a calculation can end in one that is up to 0.1 eV per atom above the lowest, with another gap and another ranking of the magnetic orders. In our tests against measurement, r²SCAN bound trivalent americium too weakly, by about 0.8 eV for each Am atom, and tetravalent by 0.4. So it can make americium divalent where it really isn't.", "The moments on americium are the spins alone, without the orbital moment. In trivalent americium, the usual kind, the orbital moment cancels the spin, so americium may really have no moment.", "r²SCAN puts the filled 5f levels of americium too high and the empty ones too low, so the real gap may be much wider than r²SCAN's, as it was by 1.5 to 2 eV in our tests of three dioxides.", "The ground state's band edges weren't searched for again with spin–orbit coupling, so its gap with that may be too wide. The ground state's two gaps alone don't show whether spin–orbit coupling has inverted the bands.", "With spin–orbit coupling a gap in r²SCAN is usually too narrow, unless the bands are inverted, so it needn't be nearer the real one than the gap without.", "r²SCAN can choose the wrong magnetic order, or give one to a crystal that really has none."], "structure": {"cell": {"a": 9.277}, "sites": [["Al", "12d", 0.25, 0.5, 0], ["Am", "8c", 0.1853, 0.1853, 0.1853], ["O", "24g", 0.1495, 0.1495, 0.4435], ["Se", "2a", 0, 0, 0]], "relaxed_in": "r²SCAN", "starting_structure": "a guess, made by putting other elements into another crystal's structure, with its cell estimated from like compounds, by learned potentials and a fit to DFT's volumes"}, "values": {"is_altermagnet": false, "largest_spin_moment_within_a_sphere_μB": 6.13, "best_other_order_less_best_altermagnet_meV_per_magnetic_atom": -5.4}, "ground_state": {"method": "r²SCAN", "program": "dft", "energy_above_hull_meV_per_atom": 9, "magnetic_order": "antiferromagnetic"}, "notes_on_the_results": {"notes": ["In the calculated order, spins are parallel out to 4.86 Å, and opposed in all of the Am–Am pairs at 4.94 Å and in none at 6.78 Å. The real crystal's pattern can be another.", "It isn't an altermagnet, since a translation takes one spin's atoms to the other's, which makes the two spins' bands the same at every k-point. Of the orders that were searched, the best altermagnet lies 5.4 meV per Am higher. That compares the best order of each sort on the structure and k-points of the search's rougher runs, and so leaves out what each gains by relaxing."]}}